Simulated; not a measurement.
{"material": "amorphous SiO₂/largely crystalline HfO₂ with an oxide layer of 75% Mo and 25% Te", "family": "dipole layers between amorphous silica and largely crystalline hafnia", "design": {"dopant": "Te", "codopant": "Mo", "share": 75}, "added_cations_1e14_per_cm2": {"Mo": 5.44, "Te": 1.81}, "method": "Learned potentials made this structure. NEP89 quenched the two films, and PET-MAD relaxed them, and then, with every mass set to 25 u, melted the middle of the stack at 5000 K, held it at 3200 K for 4.5 ps, cooled it to 1400 K in 9 ps and then to 100 K, and relaxed it. r²SCAN at 500 eV (PAW, Γ point, dipole correction) then relaxed it for up to 12 steps, towards 0.12 eV/Å. Atoms tagged 0 stayed where the potentials put them, and those tagged 2 moved as one body. The undoped stacks' and crystalline oxides' values were calculated beforehand in the DFT code, with the same PAW files. A threshold shift is the vacuum step of a blank, which is the same stack with a layer of HfO₂, less this stack's.", "check_against_measurements": "This method missed its check: for six elements, differences between mean shifts were 0.32 V off, where 0.25 was allowed and predicting no change gives 0.44. That supports a large change's direction, and not its size. The other quantities are unchecked. No measured shift was compared for Mo. No measured shift was compared for Te.", "limits": "There is no silicon channel, gate metal or fixed charge, and the layer was put at the interface by hand. The potentials have no explicit long-range electrostatics. PET-MAD's energies favour large dipoles more than r²SCAN's do, so it probably exaggerates differences between layers. The slab's free faces can set its gap. The melt's height is fixed by an assumed volume for each oxide, which the added thickness mostly repeats.", "note": "This is one small glass. Its step scatters from glass to glass by 0.6 to 1.2 V, depending on the layer, so only the mean of many is a prediction. A state's shares are as the DFT code divides it among the atoms, and another division would give other shares.", "zero_of_the_shifts": "The blank only adds HfO₂ to HfO₂, which should shift nothing, yet its vacuum step lies 0.26 ± 0.05 V from that of the stack with no layer, for an unknown cause. So the zero of these shifts is unsure by about that much, and those from the blank were mostly more negative than the measured ones.", "threshold_shift_of_all_cells_V": {"mean": -0.479, "standard_error": 0.072, "cells": 123, "mean_from_the_stack_with_no_layer": -0.195}, "r2SCAN": {"vacuum_step_hafnia_less_silica_eV": -1.275, "slab_gap_eV": 2.44, "highest_filled_state_shares": {"O": 0.95, "Si": 0.0, "Hf": 0.05, "Mo": 0.0, "Te": 0.0}, "lowest_empty_state_shares": {"O": 0.34, "Si": 0.0, "Hf": 0.0, "Mo": 0.61, "Te": 0.05}, "threshold_shift_V": -0.318, "largest_force_left_eV_per_angstrom": 0.194, "dopants": {"Mo": {"effective_coordination_number": 3.82, "oxygen_bond_angstrom": 1.788, "share_of_its_oxygens_on_Si": 0.08, "share_of_its_oxygens_on_Hf": 0.36}, "Te": {"effective_coordination_number": 3.64, "oxygen_bond_angstrom": 1.941, "share_of_its_oxygens_on_Si": 0.12, "share_of_its_oxygens_on_Hf": 0.5}}, "Si_O_Si_bridges": 47, "oxygens_on_one_Si": 2, "O_O_bonds": 0}, "structure_from_the_learned_potentials": {"cell_angstrom": [10.5, 10.5, 31.0], "elements": "O O O Si O O Si O O Si Si Si O O Si Si O Si O Si O Si Si Si O O Si O Si O O O Si Si O O Si O O Si O O Si O O O O O O O O O O Si O Si Si O O Si O O O O O O O O Si O O O O O O O Hf Hf Hf Hf Hf Hf O Hf O Hf O O O O Hf O Hf O O O Hf O O Hf O O O O O O Hf Hf O O O O Hf Hf O O O O O O O O O O Hf O O O O O Hf Hf Hf Hf O Hf O Hf O O O O O Hf O Mo O Mo O O O Mo O O O O O O O O O O Mo O O Mo O O O O Te O Mo Te", "tags": "100100001000001110111101111100100010100001000010111100110001100001110101211222212111111212221122221122111111212121212111212221212211222212121221111111111111111111111111111111", "positions_angstrom": [[1.364, 10.294, 12.835], [1.394, 6.51, 7.646], [8.62, 4.161, 5.388], [0.446, 6.542, 11.226], [8.257, 10.079, 8.928], [5.277, 7.773, 5.86], [3.845, 8.242, 6.428], [9.301, 0.424, 6.827], [5.047, 8.367, 10.37], [4.896, 7.31, 9.139], [1.675, 0.043, 9.014], [8.517, 4.153, 8.516], [9.757, 8.275, 7.56], [2.667, 0.768, 7.977], [8.436, 9.987, 10.552], [7.05, 2.26, 11.257], [5.704, 2.304, 12.171], [6.628, 7.547, 6.714], [4.278, 5.965, 9.829], [2.699, 0.187, 12.028], [4.05, 2.221, 10.131], [7.429, 7.622, 12.457], [4.367, 3.67, 6.431], [4.66, 8.284, 11.952], [10.025, 9.987, 10.934], [9.862, 5.482, 11.806], [8.372, 4.979, 11.422], [0.522, 7.852, 12.207], [2.022, 5.938, 6.263], [6.277, 7.185, 8.281], [7.917, 8.592, 11.226], [3.202, 4.806, 6.297], [3.911, 0.792, 6.966], [8.727, 9.536, 7.478], [6.551, 2.579, 9.732], [3.847, 7.892, 8.032], [0.088, 9.418, 12.356], [3.892, 2.138, 6.008], [4.679, 3.568, 8.02], [0.535, 7.675, 8.366], [0.061, 2.708, 6.557], [8.055, 3.422, 11.829], [7.195, 4.681, 6.059], [7.486, 8.92, 6.646], [1.434, 8.998, 8.61], [0.747, 5.16, 5.546], [8.298, 6.75, 20.24], [3.81, 9.864, 6.186], [10.495, 7.084, 9.771], [7.734, 0.79, 11.25], [5.974, 8.203, 12.877], [3.164, 1.678, 12.478], [7.202, 4.192, 7.597], [10.064, 4.243, 6.208], [7.302, 6.09, 11.916], [3.457, 5.687, 11.228], [5.148, 2.332, 8.949], [7.341, 6.294, 5.998], [0.371, 0.977, 8.813], [4.192, 2.661, 11.688], [2.337, 0.074, 10.47], [2.702, 7.331, 5.674], [9.688, 4.899, 7.659], [8.979, 2.593, 8.633], [5.714, 4.137, 5.581], [1.858, 5.78, 11.039], [3.868, 4.239, 11.814], [8.26, 4.987, 9.825], [9.943, 1.676, 7.681], [3.832, 6.915, 12.229], [5.21, 1.019, 7.962], [3.853, 9.607, 12.404], [9.95, 0.805, 25.612], [3.009, 7.199, 21.395], [1.272, 3.981, 13.615], [1.2, 3.198, 23.596], [2.953, 4.616, 24.077], [1.2, 1.953, 25.183], [8.206, 7.198, 25.187], [4.309, 1.419, 17.433], [6.452, 4.617, 24.076], [8.271, 2.985, 21.47], [6.271, 1.881, 21.587], [8.066, 8.33, 21.465], [9.89, 5.993, 18.143], [3.047, 0.205, 20.151], [6.495, 9.668, 21.912], [8.212, 8.447, 23.604], [9.868, 9.358, 21.887], [1.202, 5.726, 23.796], [9.953, 9.862, 24.09], [1.204, 8.447, 23.603], [1.18, 3.301, 21.493], [1.209, 4.787, 16.188], [9.956, 8.494, 25.566], [2.952, 8.496, 25.56], [8.201, 1.951, 25.182], [2.95, 3.248, 25.552], [9.828, 0.023, 15.784], [6.563, 5.557, 20.347], [9.951, 3.247, 25.557], [4.701, 0.477, 23.793], [0.009, 0.846, 18.356], [8.18, 1.565, 20.024], [5.213, 6.83, 19.289], [3.024, 9.679, 21.989], [4.655, 8.206, 21.499], [1.207, 0.715, 16.806], [4.703, 5.73, 23.788], [2.936, 4.284, 21.987], [6.449, 3.247, 25.547], [1.233, 9.711, 20.125], [2.95, 9.864, 24.086], [6.455, 0.469, 20.19], [2.956, 6.053, 25.605], [6.596, 4.362, 21.976], [8.204, 0.474, 23.797], [9.878, 4.338, 21.996], [5.029, 4.306, 19.934], [2.722, 1.944, 21.082], [2.951, 0.807, 25.608], [8.239, 4.322, 19.886], [1.199, 0.475, 23.799], [4.699, 3.204, 23.593], [6.451, 9.865, 24.085], [10.33, 7.762, 15.808], [6.453, 6.054, 25.604], [6.637, 1.253, 17.842], [8.207, 3.198, 23.595], [8.204, 5.727, 23.793], [9.829, 0.29, 20.095], [4.558, 3.085, 21.336], [4.7, 1.953, 25.177], [4.704, 7.2, 25.183], [9.952, 6.052, 25.609], [9.953, 4.613, 24.081], [5.314, 2.438, 15.882], [1.203, 7.199, 25.188], [8.099, 9.594, 19.894], [6.454, 8.496, 25.557], [10.232, 1.803, 21.404], [4.702, 8.452, 23.601], [6.449, 0.807, 25.606], [1.344, 8.258, 21.521], [6.365, 4.569, 14.185], [9.061, 8.651, 15.151], [8.917, 2.673, 16.11], [7.099, 2.249, 16.441], [2.695, 2.212, 16.533], [0.743, 1.996, 15.224], [6.314, 7.077, 21.696], [5.399, 4.696, 15.566], [4.133, 4.617, 17.437], [4.749, 10.177, 16.516], [3.332, 7.74, 17.207], [0.254, 6.794, 20.732], [6.823, 4.052, 16.827], [7.381, 1.098, 15.012], [4.688, 1.562, 19.496], [8.35, 7.536, 13.772], [0.599, 4.159, 19.744], [3.697, 4.302, 14.846], [9.867, 5.516, 19.733], [2.504, 6.015, 19.078], [4.757, 9.576, 20.001], [3.892, 6.2, 18.175], [9.456, 9.766, 13.464], [5.355, 6.381, 15.981], [2.091, 9.712, 15.732], [2.729, 0.341, 18.175], [3.733, 8.832, 15.691], [7.777, 8.711, 16.246], [1.932, 3.679, 15.15], [9.414, 1.493, 14.6]]}, "structure_after_r2SCAN": {"cell_angstrom": [10.5, 10.5, 31.0], "elements": "O O O Si O O Si O O Si Si Si O O Si Si O Si O Si O Si Si Si O O Si O Si O O O Si Si O O Si O O Si O O Si O O O O O O O O O O Si O Si Si O O Si O O O O O O O O Si O O O O O O O Hf Hf Hf Hf Hf Hf O Hf O Hf O O O O Hf O Hf O O O Hf O O Hf O O O O O O Hf Hf O O O O Hf Hf O O O O O O O O O O Hf O O O O O Hf Hf Hf Hf O Hf O Hf O O O O O Hf O Mo O Mo O O O Mo O O O O O O O O O O Mo O O Mo O O O O Te O Mo Te", "tags": "100100001000001110111101111100100010100001000010111100110001100001110101211222212111111212221122221122111111212121212111212221212211222212121221111111111111111111111111111111", "positions_angstrom": [[1.378, 10.299, 12.852], [1.394, 6.51, 7.646], [8.62, 4.161, 5.388], [0.443, 6.544, 11.227], [8.257, 10.079, 8.928], [5.277, 7.773, 5.86], [3.845, 8.242, 6.428], [9.301, 0.424, 6.827], [5.052, 8.368, 10.366], [4.896, 7.31, 9.139], [1.675, 0.043, 9.014], [8.517, 4.153, 8.516], [9.757, 8.275, 7.56], [2.667, 0.768, 7.977], [8.427, 9.982, 10.557], [7.053, 2.259, 11.249], [5.711, 2.327, 12.166], [6.628, 7.547, 6.714], [4.269, 5.966, 9.824], [2.709, 0.185, 12.028], [4.052, 2.224, 10.132], [7.428, 7.614, 12.466], [4.367, 3.67, 6.431], [4.663, 8.283, 11.946], [10.01, 10.003, 10.97], [9.857, 5.49, 11.812], [8.37, 4.977, 11.416], [0.532, 7.856, 12.202], [2.022, 5.938, 6.263], [6.277, 7.185, 8.281], [7.928, 8.578, 11.235], [3.202, 4.806, 6.297], [3.911, 0.792, 6.966], [8.727, 9.536, 7.478], [6.552, 2.581, 9.725], [3.847, 7.892, 8.032], [0.101, 9.416, 12.37], [3.892, 2.138, 6.008], [4.679, 3.568, 8.02], [0.535, 7.675, 8.366], [0.061, 2.708, 6.557], [8.076, 3.413, 11.785], [7.195, 4.681, 6.059], [7.486, 8.92, 6.646], [1.434, 8.998, 8.61], [0.747, 5.16, 5.546], [8.77, 6.247, 20.593], [3.81, 9.864, 6.186], [10.499, 7.084, 9.77], [7.705, 0.774, 11.244], [5.974, 8.2, 12.876], [3.177, 1.671, 12.474], [7.202, 4.192, 7.597], [10.064, 4.243, 6.208], [7.289, 6.071, 11.94], [3.453, 5.688, 11.223], [5.148, 2.332, 8.949], [7.341, 6.294, 5.998], [0.371, 0.977, 8.813], [4.196, 2.666, 11.689], [2.324, 0.069, 10.476], [2.702, 7.331, 5.674], [9.688, 4.899, 7.659], [8.979, 2.593, 8.633], [5.714, 4.137, 5.581], [1.852, 5.774, 11.057], [3.858, 4.242, 11.821], [8.263, 5.008, 9.816], [9.943, 1.676, 7.681], [3.834, 6.916, 12.221], [5.21, 1.019, 7.962], [3.858, 9.604, 12.388], [10.34, 0.31, 25.86], [3.432, 6.766, 21.567], [1.58, 3.706, 14.028], [1.591, 2.703, 23.844], [3.344, 4.121, 24.325], [1.591, 1.458, 25.432], [8.597, 6.703, 25.435], [4.773, 0.869, 17.639], [6.843, 4.122, 24.325], [8.666, 2.526, 21.709], [6.662, 1.426, 21.808], [8.45, 7.875, 21.711], [10.272, 5.512, 18.385], [3.449, -0.262, 20.366], [6.882, 9.213, 22.166], [8.602, 7.952, 23.852], [10.268, 8.858, 22.122], [1.593, 5.231, 24.045], [10.344, 9.367, 24.338], [1.594, 7.952, 23.852], [1.58, 2.814, 21.735], [1.962, 4.36, 16.604], [10.347, 7.999, 25.814], [3.342, 8.001, 25.808], [8.592, 1.456, 25.43], [3.341, 2.753, 25.8], [10.267, -0.359, 15.855], [6.995, 5.085, 20.558], [10.342, 2.752, 25.805], [5.092, -0.018, 24.041], [0.409, 0.326, 18.561], [8.599, 1.095, 20.286], [5.808, 6.25, 19.245], [3.414, 9.23, 22.233], [5.047, 7.795, 21.772], [1.627, 0.239, 17.023], [5.094, 5.235, 24.037], [3.331, 3.803, 22.231], [6.84, 2.752, 25.796], [1.637, 9.246, 20.365], [3.34, 9.369, 24.334], [6.86, 0.021, 20.411], [3.347, 5.558, 25.853], [7.0, 3.903, 22.207], [8.594, -0.021, 24.046], [10.278, 3.866, 22.234], [5.429, 3.853, 20.164], [3.115, 1.48, 21.286], [3.342, 0.312, 25.856], [8.65, 3.843, 20.112], [1.59, -0.02, 24.047], [5.09, 2.709, 23.842], [6.842, 9.37, 24.333], [10.47, 7.363, 15.608], [6.844, 5.559, 25.852], [7.062, 0.762, 18.128], [8.598, 2.703, 23.844], [8.595, 5.232, 24.041], [10.238, -0.193, 20.323], [4.948, 2.626, 21.556], [5.091, 1.458, 25.426], [5.095, 6.705, 25.431], [10.343, 5.557, 25.857], [10.344, 4.118, 24.33], [5.799, 1.917, 16.134], [1.594, 6.704, 25.436], [8.498, 9.117, 20.138], [6.845, 8.001, 25.805], [10.66, 1.315, 21.634], [5.093, 7.957, 23.849], [6.84, 0.312, 25.854], [1.752, 7.795, 21.753], [6.937, 3.923, 14.421], [9.253, 8.437, 15.191], [9.388, 2.196, 16.498], [7.577, 1.846, 16.786], [3.192, 1.669, 16.71], [1.177, 1.629, 15.533], [6.668, 6.63, 21.844], [5.842, 4.121, 15.695], [4.674, 4.01, 17.556], [5.109, 9.592, 16.726], [3.732, 7.127, 17.404], [0.763, 6.293, 20.903], [7.267, 3.611, 17.099], [7.862, 0.835, 15.206], [5.083, 1.09, 19.722], [8.33, 7.524, 13.788], [0.986, 3.637, 19.96], [4.187, 3.682, 14.913], [10.302, 5.028, 19.976], [3.099, 5.345, 19.354], [5.161, 9.107, 20.228], [4.39, 5.581, 18.328], [9.527, 9.717, 13.547], [5.74, 5.825, 15.987], [2.428, 9.151, 16.008], [3.139, -0.143, 18.397], [4.062, 8.271, 15.923], [8.114, 8.441, 16.435], [2.406, 3.23, 15.435], [9.819, 1.211, 14.819]]}, "run_times": ["melt and quench of 2 cells with the learned potential PET-MAD, 64 runs (174 atoms): 2,649 to 7,517 s each on 4 vCPUs (AMD EPYC, Intel Xeon).", "r²SCAN relaxation, 128 runs (174 atoms): 119 to 996 s each on 16 vCPUs (AMD EPYC, Intel Xeon).", "HSE06 single point, 4 runs (174 atoms): 611 to 1,104 s each on 16 vCPUs (AMD EPYC, Intel Xeon)."]}